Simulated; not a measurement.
{"formula": "Fe3Ga", "space_group": "Fm-3m", "property": "relaxed structure and ground state", "method": {"name": "r²SCAN0", "program": "dft", "in_general": "The crystal is relaxed with density functional theory in a plane-wave PAW code, using r²SCAN0, a hybrid of r²SCAN with a quarter of exact exchange, with spin. DFT starts from a learned potential's guess (PET-MAD or PET-OMat) where that lies near the starting structure, and from the starting structure too where the guess goes far. A few collinear magnetic orders are tried wherever a moment survives, and the relaxation keeps the starting symmetry unless such an order lowers it. All this is at 0 K, for perfectly ordered crystals, without zero-point energy, spin–orbit coupling, a Hubbard U or long-range dispersion forces. Here r²SCAN relaxes each crystal first and searches its magnetic orders. r²SCAN0 then relaxes it again on a coarser k-mesh, and its energy is corrected to the usual mesh by the change that r²SCAN shows between the two. In HSE06, where we tested it, that leaves an error of about 2 meV per atom in an insulator, and up to 20 in a metal. Where both functionals give a crystal no moments and a gap of over 0.15 eV, and r²SCAN shows that the coarser mesh displaces its structure, that is corrected in the same way.", "caveats": ["In a magnetic alloy or element, r²SCAN0 has several states of the d orbitals, and one of lower symmetry may lie below this one. In our tests in HSE06 one did in four of eight such metals, by 0.04 to 0.21 eV per atom. Opposed spins can themselves lower the symmetry and reach such a state, so the difference between the two orders may be off by as much.", "Fe–Ga crystals of this composition are usually body-centred cubic, and only partly ordered. This is their fully ordered form, in Fm-3m, with the same cubic axes."]}, "notes": ["In a magnetic alloy or element, r²SCAN0 has several states of the d orbitals, and one of lower symmetry may lie below this one. In our tests in HSE06 one did in four of eight such metals, by 0.04 to 0.21 eV per atom. Opposed spins can themselves lower the symmetry and reach such a state, so the difference between the two orders may be off by as much.", "r²SCAN0 began from r²SCAN's result, and ran on a coarser k-mesh. Its energy is corrected to the usual mesh by the change that r²SCAN shows between the two, which in a metal leaves it uncertain by 5 to 20 meV per atom."], "structure": {"cell": {"a": 5.895}, "sites": [["Fe", "4a", 0, 0, 0], ["Fe", "8c", 0.25, 0.25, 0.25], ["Ga", "4b", 0.5, 0.5, 0.5]], "relaxed_in": "r²SCAN0", "starting_structure": "a calculated one from the Materials Project", "before_relaxation": {"space_group": "Fm-3m", "cell": {"a": 5.783}, "sites": [["Fe", "4a", 0, 0, 0], ["Fe", "8c", 0.25, 0.25, 0.25], ["Ga", "4b", 0.5, 0.5, 0.5]]}}, "values": {"volume_Å3_per_atom": 12.81, "density_g_per_cm3": 7.69, "formation_energy_eV_per_atom": -0.076, "band_gap_eV": 0.0, "magnetic_order": "ferromagnetic", "net_spin_moment_μB_per_formula_unit": 9.0, "largest_atomic_spin_moment_μB": 3.34}, "notes_on_the_results": {"notes": ["Relaxed Fe₃Ga: space group Fm-3m, 4 atoms in the primitive cell, 12.81 Å³ per atom, 7.69 g/cm³", "Neighbours: Fe1 has 8 Fe at 2.55 Å and 6 Ga at 2.95 Å. Fe2 has 4 Ga at 2.55 Å and 10 Fe (4 at 2.55 and 6 at 2.95 Å). Ga has 14 Fe (8 at 2.55 and 6 at 2.95 Å).", "Formation energy: −0.076 eV per atom, from ferromagnetic bcc Fe (space group Im-3m) and α-Ga (space group Cmce).", "Magnetism: ferromagnetic, with a net moment of 9.00 μB per formula unit (μ₀M = 2.049 T). The moments within atomic spheres, whose radii are about 0.4 of each atom's shortest bond and so grow with it, are Fe1 3.00, Fe2 3.34, Ga −0.09 μB. r²SCAN searched the magnetic orders from nine collinear starts, and its best with opposed spins was then relaxed in r²SCAN0 too. In r²SCAN0 that lies 21 meV per Fe above parallel spins, give or take 27 on these k-meshes, which is too little to rank them. In r²SCAN itself, the best order with opposed spins lies 113 meV per Fe above parallel spins.", "r²SCAN had relaxed the crystal to 12.16 Å³ per atom.", "Band gap (r²SCAN0): none, so it is a metal."]}, "run_times": {"this_calculation": ["r²SCAN single point, 15 runs: from 5 s (4 atoms, 9×9×9 k-mesh, light settings) to 32 s (8 atoms, 864 k-points, spin-polarised) on 4 vCPUs (Intel Xeon), summing to 3.5 min.", "r²SCAN single point, 2 runs (16 atoms, spin-polarised): 11 s (216 k-points, light settings) and 13 s (480 k-points) on 16 vCPUs.", "r²SCAN relaxation (4 atoms, 9×9×9 k-mesh, spin-polarised, 6 steps): 13 s on 4 vCPUs (Intel Xeon).", "r²SCAN relaxation, 5 runs (spin-polarised): from 11 s (4 atoms, 16×16×16 k-mesh, 4 steps) to 44 s (16 atoms, 210 k-points, 11 steps) on 16 vCPUs, summing to 1.7 min.", "r²SCAN0 single point, 4 runs (spin-polarised): from 90 s (4 atoms, 8×8×8 k-mesh) to 12 min (8 atoms, 256 k-points) on 16 vCPUs, summing to 23 min.", "r²SCAN0 relaxation, 2 runs (spin-polarised): 6.1 min (4 atoms, 8×8×8 k-mesh, 5 steps) and 37 min (8 atoms, 256 k-points, 8 steps) on 16 vCPUs (AMD EPYC).", "Together these used 18 vCPU-hours."]}}